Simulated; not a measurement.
{"formula": "TlLuTe2", "space_group": "R-3m", "property": "self-trapping of a carrier as a small polaron", "of": {"carrier": "hole"}, "method": {"name": "r²SCAN+rVV10 supercell at one k-point, searched from several distortions in PBEsol, with the carrier's self-interaction avoided by taking its energy from an orbital of the distorted, neutral cell and its forces from a run with a twentieth of it", "program": "VASP 6.6.1, with our DFT code for the permittivities", "known_error": "In 34 cases in oxides and halides, of which only three were free holes, it agreed with measurement on whether a carrier traps itself."}, "notes": ["A starting distortion around a single atom was calculated for Te and Tl, and for no other element.", "The values leave out spin–orbit coupling.", "The remaining notes are on the crystal's structure and ground state.", "Without spin–orbit coupling, a narrow gap in r²SCAN+rVV10 of a compound of Sb, Te, Hg or Tl can be too wide as well as too narrow.", "With spin–orbit coupling a gap in r²SCAN+rVV10 is usually too narrow, so it needn't be nearer the real one than the gap without."], "structure": {"cell": {"a": 4.336, "c": 24.289}, "sites": [["Tl", "3a", 0, 0, 0], ["Lu", "3b", 0, 0, 0.5], ["Te", "6c", 0, 0, 0.2369]], "relaxed_in": "r²SCAN+rVV10", "starting_structure": "a calculated one from the Materials Project"}, "values": {"trapping_energy_eV": 0.0}, "ground_state": {"method": "r²SCAN+rVV10", "program": "our DFT code", "energy_above_hull_meV_per_atom": 0, "magnetic_order": "none"}, "notes_on_the_results": {"notes": ["The supercell has 48 atoms, and its images lie 12.1 Å apart. In that cell, at one mean-value k-point, away from Γ, VASP relaxed four starting distortions with PBEsol, in which none bound the hole, and then the likeliest of them with r²SCAN+rVV10. In r²SCAN+rVV10, at that k-point, the undistorted cell's highest filled orbital is 67% on Te, 24% on Tl and 8% on Lu, counting only what lies within spheres about the atoms.", "No self-trapped hole was found. From the likeliest starting structure it spread too far to count as localised in both functionals, even when the forces that it exerts on the atoms were artificially increased. So the trapping energy is given as 0. A large polaron, wider than the cell, isn't ruled out."]}, "run_times": {"this_property": ["Our DFT code, r²SCAN single point, 2 runs (4 atoms): 6 s (81 k-points) and 7 s (338 k-points) on 4 vCPUs.", "Our DFT code, r²SCAN single point with band energies, 2 runs (4 atoms, 196 k-points): 7 s (bands at 14 k-points) and 10 s (bands at 99 k-points) on 4 vCPUs.", "Our DFT code, r²SCAN DFPT Γ-point phonons, permittivity and Born charges with their ground state (4 atoms, 108 k-points, 256-point k-mesh for the density and further k-points of its own for the field's response): 3.2 min on 4 vCPUs (Intel Xeon)."]}}